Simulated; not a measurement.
{"formula": "Ca3AlP3", "space_group": "Pnma", "property": "phonon spectrum", "method": {"name": "harmonic phonons by finite displacements in r²SCAN", "program": "The DFT code for the forces and phonopy 4.13 for the interpolation, with our own scripts for the force constants and sums", "known_error": "In our tests of r²SCAN on insulators without moments, the highest optical frequency at Γ, without any longitudinal shift, was typically 1.3% from the measured one (91 crystals) and the entropy at 298 K 1.2% (62), with nine in ten within about 6 and 4%, but one soft polar mode was 30% too low."}, "notes": ["The force constants are from frozen waves at 8 distinct wavevectors, on a superlattice that is at least 8 Å across.", "The LO–TO splitting is from Born charges and ε∞ found by perturbation theory with r²SCAN.", "The optical frequencies at Γ are without the shift of the longitudinal modes.", "On a superlattice under 10 Å across the displacements may be off by 5% or more, since it has few of the long waves on which they rest.", "The sums over the modes are given whether or not the crystal survives to each temperature, and leave out anharmonicity and thermal expansion.", "An instability between the calculated wavevectors could be missed, as could a weak one to a uniform strain.", "The Debye temperature is that of a Debye spectrum with the same mean frequency, and can lie far from the usual one, which rests on the sound waves.", "The dispersion's lines are in the reciprocal axes of the conventional cell, and run from Γ up to the wave that doubles the primitive cell. A point with * is interpolated, which is least sure for the lowest branches, and can make a real mode imaginary. At ζ = 0 the longitudinal modes have their shift for that direction. On a superlattice under 10 Å across, a low mode with * can be off by half or more, as one was in our test of HfVGe.", "Wavevectors q are in the reciprocal axes of the conventional cell.", "The remaining notes are on the crystal's structure and ground state.", "The gap in r²SCAN is typically 20 to 30% too narrow, by our tests."], "caution": "The crystal's structure or ground state is in some doubt; see the notes after the results.", "values": {"has_imaginary_modes": false, "highest_frequency_cm-1": 416, "optical_frequencies_at_gamma_cm-1": [68, 76, 80, 81, 85, 88, 97, 100, 106, 110, 123, 127, 128, 128, 134, 136, 136, 148, 149, 149, 157, 159, 163, 165, 167, 168, 168, 170, 175, 179, 185, 185, 186, 187, 188, 188, 194, 194, 205, 208, 210, 210, 222, 224, 233, 235, 241, 241, 243, 245, 245, 245, 248, 255, 258, 261, 262, 265, 266, 268, 271, 275, 283, 288, 297, 312, 317, 327, 327, 329, 329, 330, 333, 345, 353, 371, 390, 395, 405, 407, 408], "highest_longitudinal_frequency_at_gamma_cm-1": 416, "frequencies_at_zone_boundary_cm-1": {"q = (0, 0, 1/2)": [46, 46, 50, 50, 74, 74, 81, 81, 83, 83, 97, 97, 110, 110, 122, 122, 131, 131, 147, 147, 156, 156, 158, 158, 164, 164, 165, 165, 166, 166, 173, 173, 179, 179, 184, 184, 188, 188, 195, 195, 203, 203, 213, 213, 217, 217, 229, 229, 237, 237, 242, 242, 247, 247, 247, 247, 261, 261, 265, 265, 266, 266, 269, 269, 285, 285, 291, 291, 315, 315, 328, 328, 330, 330, 330, 330, 358, 358, 384, 384, 404, 404, 412, 412], "q = (1/2, 0, 0)": [48, 48, 49, 49, 72, 72, 86, 86, 88, 88, 107, 107, 116, 116, 128, 128, 130, 130, 134, 134, 135, 135, 156, 156, 164, 164, 165, 165, 167, 167, 179, 179, 185, 185, 186, 186, 187, 187, 188, 188, 197, 197, 204, 204, 227, 227, 230, 230, 234, 234, 243, 243, 246, 246, 251, 251, 256, 256, 266, 266, 268, 268, 269, 269, 280, 280, 297, 297, 322, 322, 328, 328, 328, 328, 330, 330, 351, 351, 388, 388, 403, 403, 412, 412], "q = (1/2, 0, 1/2)": [56, 56, 64, 64, 66, 66, 67, 67, 89, 89, 114, 114, 119, 119, 124, 124, 125, 125, 130, 130, 146, 146, 156, 156, 163, 163, 166, 166, 167, 167, 177, 177, 185, 185, 186, 186, 187, 187, 188, 188, 199, 199, 206, 206, 226, 226, 228, 228, 235, 235, 243, 243, 245, 245, 249, 249, 262, 262, 267, 267, 268, 268, 268, 268, 283, 283, 289, 289, 323, 323, 327, 327, 328, 328, 330, 330, 360, 360, 378, 378, 409, 409, 411, 411], "q = (0, 1/2, 0)": [105, 105, 112, 112, 124, 124, 125, 125, 126, 126, 131, 131, 133, 133, 140, 140, 144, 144, 158, 158, 160, 160, 170, 170, 170, 170, 174, 174, 181, 181, 188, 188, 195, 195, 196, 196, 200, 200, 204, 204, 207, 207, 214, 214, 226, 226, 229, 229, 231, 231, 238, 238, 239, 239, 262, 262, 266, 266, 270, 270, 287, 287, 288, 288, 300, 300, 300, 300, 311, 311, 314, 314, 340, 340, 342, 342, 354, 354, 359, 359, 362, 362, 367, 367], "q = (1/2, 1/2, 0)": [106, 106, 106, 106, 124, 124, 124, 124, 130, 130, 130, 130, 139, 139, 139, 139, 156, 156, 156, 156, 161, 161, 161, 161, 171, 171, 171, 171, 182, 182, 182, 182, 193, 193, 193, 193, 203, 203, 203, 203, 209, 209, 209, 209, 227, 227, 227, 227, 235, 235, 235, 235, 258, 258, 258, 258, 266, 266, 266, 266, 288, 288, 288, 288, 298, 298, 298, 298, 312, 312, 312, 312, 342, 342, 342, 342, 356, 356, 356, 356, 365, 365, 365, 365], "q = (1/2, 1/2, 1/2)": [107, 107, 107, 107, 122, 122, 122, 122, 130, 130, 130, 130, 140, 140, 140, 140, 157, 157, 157, 157, 164, 164, 164, 164, 168, 168, 168, 168, 183, 183, 183, 183, 191, 191, 191, 191, 203, 203, 203, 203, 210, 210, 210, 210, 226, 226, 226, 226, 235, 235, 235, 235, 257, 257, 257, 257, 266, 266, 266, 266, 289, 289, 289, 289, 298, 298, 298, 298, 312, 312, 312, 312, 341, 341, 341, 341, 357, 357, 357, 357, 365, 365, 365, 365], "q = (0, 1/2, 1/2)": [107, 107, 109, 109, 120, 120, 124, 124, 127, 127, 130, 130, 138, 138, 138, 138, 152, 152, 156, 156, 160, 160, 167, 167, 170, 170, 174, 174, 179, 179, 190, 190, 195, 195, 197, 197, 200, 200, 203, 203, 208, 208, 213, 213, 225, 225, 229, 229, 231, 231, 237, 237, 240, 240, 262, 262, 267, 267, 268, 268, 287, 287, 288, 288, 299, 299, 299, 299, 312, 312, 314, 314, 337, 337, 345, 345, 355, 355, 358, 358, 362, 362, 367, 367]}, "dispersion_cm-1": {"(ζ, 0, 0)": {"ζ = 0": [0, 0, 0, 68, 79, 80, 81, 85, 88, 97, 101, 106, 110, 123, 127, 128, 128, 134, 136, 136, 149, 149, 149, 157, 159, 163, 165, 167, 169, 170, 173, 175, 179, 185, 185, 186, 187, 188, 188, 195, 195, 205, 208, 210, 212, 224, 230, 233, 235, 241, 241, 243, 245, 245, 248, 251, 255, 258, 261, 265, 266, 268, 271, 275, 281, 283, 297, 297, 312, 323, 327, 327, 329, 329, 330, 333, 345, 353, 384, 395, 405, 407, 408, 410], "ζ = 1/4*": [26, 26, 38, 67, 69, 80, 83, 84, 88, 93, 102, 111, 119, 120, 123, 126, 130, 133, 134, 136, 138, 142, 156, 158, 158, 164, 165, 168, 168, 170, 175, 177, 179, 183, 185, 186, 186, 188, 193, 194, 195, 199, 204, 210, 221, 226, 228, 233, 234, 237, 242, 244, 245, 246, 247, 251, 256, 260, 263, 266, 267, 267, 270, 272, 280, 283, 297, 297, 315, 324, 326, 327, 328, 329, 330, 332, 347, 353, 385, 393, 403, 406, 410, 412], "ζ = 1/2": [48, 48, 49, 49, 72, 72, 86, 86, 88, 88, 107, 107, 116, 116, 128, 128, 130, 130, 134, 134, 135, 135, 156, 156, 164, 164, 165, 165, 167, 167, 179, 179, 185, 185, 186, 186, 187, 187, 188, 188, 197, 197, 204, 204, 227, 227, 230, 230, 234, 234, 243, 243, 246, 246, 251, 251, 256, 256, 266, 266, 268, 268, 269, 269, 280, 280, 297, 297, 322, 322, 328, 328, 328, 328, 330, 330, 351, 351, 388, 388, 403, 403, 412, 412]}, "(0, ζ, 0)": {"ζ = 0": [0, 0, 0, 68, 76, 80, 81, 85, 88, 97, 100, 106, 110, 123, 127, 128, 129, 134, 136, 136, 148, 149, 149, 157, 159, 163, 167, 168, 168, 169, 170, 175, 179, 185, 185, 187, 188, 188, 191, 194, 195, 205, 208, 210, 210, 222, 224, 233, 235, 241, 243, 243, 245, 245, 245, 248, 255, 258, 261, 262, 265, 266, 271, 275, 283, 288, 294, 297, 312, 317, 327, 329, 329, 330, 333, 345, 353, 371, 390, 391, 395, 405, 407, 408], "ζ = 1/4*": [80, 85, 91, 92, 93, 96, 103, 105, 109, 117, 120, 120, 130, 130, 137, 138, 139, 143, 146, 151, 152, 152, 163, 164, 166, 169, 170, 173, 175, 180, 180, 183, 184, 187, 192, 193, 194, 201, 201, 202, 206, 211, 211, 211, 218, 220, 221, 233, 234, 235, 239, 241, 248, 250, 251, 258, 263, 264, 265, 272, 272, 273, 277, 281, 283, 283, 287, 299, 309, 309, 311, 314, 340, 345, 353, 353, 357, 358, 368, 373, 376, 379, 382, 389], "ζ = 1/2": [105, 105, 112, 112, 124, 124, 125, 125, 126, 126, 131, 131, 133, 133, 140, 140, 144, 144, 158, 158, 160, 160, 170, 170, 170, 170, 174, 174, 181, 181, 188, 188, 195, 195, 196, 196, 200, 200, 204, 204, 207, 207, 214, 214, 226, 226, 229, 229, 231, 231, 238, 238, 239, 239, 262, 262, 266, 266, 270, 270, 287, 287, 288, 288, 300, 300, 300, 300, 311, 311, 314, 314, 340, 340, 342, 342, 354, 354, 359, 359, 362, 362, 367, 367]}, "(0, 0, ζ)": {"ζ = 0": [0, 0, 0, 68, 76, 80, 81, 85, 88, 97, 100, 106, 110, 126, 127, 128, 128, 134, 136, 141, 148, 149, 149, 157, 159, 163, 165, 167, 168, 169, 170, 176, 179, 185, 185, 186, 187, 188, 194, 194, 195, 205, 210, 210, 222, 223, 230, 233, 235, 241, 241, 243, 245, 245, 248, 249, 258, 261, 262, 265, 266, 268, 271, 273, 275, 286, 288, 297, 312, 317, 327, 327, 329, 329, 330, 333, 345, 371, 384, 390, 395, 407, 408, 416], "ζ = 1/4*": [24, 26, 38, 62, 70, 77, 81, 84, 86, 95, 100, 103, 112, 115, 120, 125, 129, 133, 137, 148, 153, 155, 155, 159, 160, 160, 162, 167, 167, 168, 173, 176, 180, 183, 184, 185, 187, 188, 194, 196, 197, 207, 208, 211, 220, 224, 225, 232, 235, 240, 242, 243, 246, 246, 247, 248, 258, 263, 264, 265, 266, 267, 268, 270, 280, 287, 287, 295, 313, 316, 327, 328, 328, 329, 330, 332, 349, 367, 384, 386, 400, 407, 409, 415], "ζ = 1/2": [46, 46, 50, 50, 74, 74, 81, 81, 83, 83, 97, 97, 110, 110, 122, 122, 131, 131, 147, 147, 156, 156, 158, 158, 164, 164, 165, 165, 166, 166, 173, 173, 179, 179, 184, 184, 188, 188, 195, 195, 203, 203, 213, 213, 217, 217, 229, 229, 237, 237, 242, 242, 247, 247, 247, 247, 261, 261, 265, 265, 266, 266, 269, 269, 285, 285, 291, 291, 315, 315, 328, 328, 330, 330, 330, 330, 358, 358, 384, 384, 404, 404, 412, 412]}}, "density_of_states": {"bin_width_cm-1": 25, "percent_of_modes": [0, 0, 2, 4, 8, 9, 11, 12, 9, 8, 10, 8, 5, 5, 6, 3, 1]}, "mean_frequency_cm-1": 220, "mean_frequency_by_element_cm-1": {"Ca": 177, "Al": 287, "P": 241}, "debye_temperature_of_the_mean_frequency_K": 422, "widest_gap_cm-1": 0, "zero_point_energy_meV_per_atom": 40.9, "vibrational_free_energy_meV_per_atom": {"50 K": 41, "100 K": 39, "200 K": 25, "298 K": 2, "600 K": -110, "1000 K": -318}, "vibrational_entropy_J_per_K_mol_atoms": {"50 K": 1.5, "100 K": 6.9, "200 K": 18.3, "298 K": 26.9, "600 K": 43.4, "1000 K": 55.9}, "isochoric_heat_capacity_J_per_K_mol_atoms": {"50 K": 4.0, "100 K": 12.2, "200 K": 20.0, "298 K": 22.5, "600 K": 24.3, "1000 K": 24.7}, "isochoric_specific_heat_at_298_K_J_per_g_K": 0.656, "mean_on_site_force_constant_N_per_m": {"Ca": 83, "Al": 146, "P": 117}, "rms_displacement_along_one_axis_at_298_K_Å": {"Ca": 0.098, "Al": 0.086, "P": 0.089}, "rms_displacement_along_one_axis_at_0_K_Å": {"Ca": 0.052, "Al": 0.052, "P": 0.052}, "rms_displacement_by_axis_at_298_K_Å": {"Ca": {"a": 0.1, "b": 0.094, "c": 0.1}, "Al": {"a": 0.089, "b": 0.084, "c": 0.086}, "P": {"a": 0.09, "b": 0.084, "c": 0.091}}}, "structure": {"cell": {"a": 11.985, "b": 4.072, "c": 13.081}, "sites": [["Ca", "4c", 0.0716, 0.25, 0.1043], ["Ca", "4c", 0.2732, 0.25, 0.2902], ["Ca", "4c", 0.3548, 0.25, 0.001], ["Al", "4c", 0.0568, 0.25, 0.7027], ["P", "4c", 0.0414, 0.25, 0.3506], ["P", "4c", 0.0976, 0.25, 0.8822], ["P", "4c", 0.24, 0.25, 0.6271]], "relaxed_in": "r²SCAN", "starting_structure": "a calculated one from the Alexandria database"}, "ground_state": {"method": "r²SCAN", "program": "dft", "energy_above_hull_meV_per_atom": 0, "magnetic_order": "none"}, "notes_on_the_results": {"notes": ["The zone's boundary is listed only where a wave doubles the cell. The softest mode there has 51% of its kinetic energy on Ca, 38% on P and 11% on Al, and moves the atoms mostly along a.", "The spectrum has no gap wider than 6 cm⁻¹.", "The remaining notes are on the crystal's structure and ground state.", "Learned potentials relaxed some other structures of this formula and put them higher, and DFT didn't calculate them, so one may still be lower."]}, "run_times": {"this_property": ["r²SCAN single point, 115 runs: from 9 s (28 atoms, 48 k-points) to 56 s (56 atoms, 24 k-points) on 16 vCPUs (AMD EPYC), summing to 66 min.", "r²SCAN DFPT permittivity and Born charges with their ground state (28 atoms, 40 k-points, further k-points of its own for the field's response): 75 s on 16 vCPUs (AMD EPYC).", "phonopy, phonon spectrum and thermal properties from given force constants (28 atoms): 8 s on 4 vCPUs (Intel Xeon).", "phonopy, phonon density of states from given force constants (28 atoms): 2 s on 4 vCPUs (Intel Xeon).", "phonopy, phonon dispersion from given force constants (28 atoms): 2 s on 4 vCPUs (Intel Xeon).", "Together these used 18 vCPU-hours."]}}